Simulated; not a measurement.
{"formula": "LaRhIrSb2", "space_group": "P4/nmm", "property": "relaxed structure and formation energy", "method": {"name": "r²SCAN", "program": "our DFT code", "known_error": "On compounds other than oxides and halides in our tests, it missed measured formation enthalpies by 0.06 eV per atom and volumes by 1.6% on average. Its competing phases and elements may have used any of our builds. Put on one zero, their energies agreed within 0.13 meV per atom in nine of ten, but about one magnetic run in fifty ended in another state."}, "notes": ["A learned potential took the relaxation's first steps, and DFT finished it. No distortion of lower symmetry was looked for, except any that an order of spins or orbitals brings, so the crystal may be unstable against one.", "The values with spin–orbit coupling rest on a further run, with no atom moved and the spins started along c. All the others leave it out. In our tests on six compounds, our DFT code and VASP differed by 0.01 eV per atom on average in the coupling's effect on the formation energy.", "The hull is built from a list of measured and predicted phases of these elements, in the same method. Most of those were relaxed by a learned potential and then loosely by DFT, which in a few left the potential's cell as it was.", "In our tests the cohesive energies of 22 transition metals missed by 0.4 eV per atom on average, and a compound carries its elements' errors in proportion.", "The states at the Fermi level are averaged over about 0.1 eV.", "A label such as Sb1 counts that element's sites, in the structure's order.", "The formation energy is relative to double hcp La, fcc Rh, fcc Ir and rhombohedral Sb.", "Our list of phases has no other structure of this formula, so none was compared.", "The magnetic orders were compared without spin–orbit coupling, which is strong on Rh, and can change which is lowest."], "caution": "Some of these results are doubtful; see the notes after them.", "structure": {"origin_choice": 2, "cell": {"a": 4.592, "c": 10.402}, "sites": [["La", "2c", 0.25, 0.25, 0.2487], ["Rh", "2a", 0.75, 0.25, 0], ["Ir", "2c", 0.25, 0.25, 0.6201], ["Sb", "2b", 0.75, 0.25, 0.5], ["Sb", "2c", 0.25, 0.25, 0.8707]], "relaxed_in": "r²SCAN", "before_relaxation": {"source": "a calculated one from the Open Quantum Materials Database", "space_group": "P4/nmm", "origin_choice": 2, "cell": {"a": 4.611, "c": 10.433}, "sites": [["La", "2c", 0.25, 0.25, 0.2489], ["Rh", "2a", 0.75, 0.25, 0], ["Ir", "2c", 0.25, 0.25, 0.6232], ["Sb", "2b", 0.75, 0.25, 0.5], ["Sb", "2c", 0.25, 0.25, 0.8725]]}}, "values": {"formation_energy_eV_per_atom": -0.872, "energy_above_hull_meV_per_atom": 0, "cohesive_energy_eV_per_atom": 5.19, "band_gap_eV": 0.0, "states_at_fermi_level_per_eV_per_atom": 0.59, "unenhanced_sommerfeld_coefficient_mJ_per_K2_per_mol_of_atoms": 1.38, "density_g_per_cm3": 10.26, "volume_Å3_per_atom": 21.93, "magnetic_order": "antiferromagnetic", "kind_of_order_is_decided_in_this_method": false, "net_moment_μB_per_formula_unit": 0.0, "formation_energy_with_spin_orbit_eV_per_atom": -0.861, "band_gap_with_spin_orbit_eV": 0.0, "states_at_fermi_level_with_spin_orbit_per_eV_per_atom": 0.59, "dimensions_of_bonding": 3, "is_polar": false, "nearest_neighbours_Å": {"Ir–Sb": 2.61, "Rh–Sb": 2.66, "La–Rh": 3.46}, "neighbours": {"La": "4 Rh at 3.46 Å, 8 Sb at 3.48 Å and 4 Ir at 3.52 Å [1 more Sb at 3.93 Å]", "Rh": "4 Sb at 2.66 Å, 4 Rh at 3.25 Å and 4 La at 3.46 Å", "Ir": "5 Sb at 2.61 Å and 4 La at 3.52 Å", "Sb1": "4 Ir at 2.61 Å, 4 Sb at 3.25 Å and 4 La at 3.48 Å", "Sb2": "1 Ir at 2.61 Å, 4 Rh at 2.66 Å and 4 La at 3.48 Å [1 more La at 3.93 Å]"}, "lowest_mixture_of_other_formulas": [{"formula": "LaRh2Sb2", "space_group": "P4/nmm", "share_of_atoms": 0.5, "formation_energy_eV_per_atom": -0.944, "structure_is_by_analogy": true}, {"formula": "La2Ir3Sb4", "space_group": "Pnma", "share_of_atoms": 0.45, "formation_energy_eV_per_atom": -0.86, "structure_is_from": "the Materials Project"}, {"formula": "Ir", "share_of_atoms": 0.05}], "energy_above_that_mixture_meV_per_atom": -13}, "notes_on_the_results": {"notes": ["The relaxed crystal is itself among the listed phases, one from OQMD.", "The magnetic order is undecided, since the lowest states are too close to rank with confidence. DFT often gives a metal weak moments that the real one lacks, so this one's may not be real."]}, "run_times": {"relaxation_and_ground_state": ["The learned potential PET-MAD, first guess at the structure, which DFT may not use (10 atoms): 12 s on 4 vCPUs (AMD EPYC).", "Our DFT code, r²SCAN single point, 6 runs: from 10 s (10 atoms, 144 k-points, light settings) to 38 s (10 atoms, 384 k-points, spin-polarised) on 4 vCPUs (AMD EPYC), summing to 2.1 min.", "Our DFT code, r²SCAN single point, 5 runs (spin-polarised): from 19 s (10 atoms, 512 k-points) to 77 s (40 atoms, 48 k-points, light settings) on 16 vCPUs (AMD EPYC), summing to 3.0 min.", "Our DFT code, r²SCAN relaxation, 4 runs (spin-polarised): from 17 s (10 atoms, 192 k-points, 6 steps) to 91 s (20 atoms, 256 k-points, 5 steps) on 16 vCPUs (AMD EPYC), summing to 2.8 min.", "Our DFT code, r²SCAN single point, 2 runs (spin-polarised, light settings): 78 s (20 atoms, 72 k-points) and 89 s (10 atoms, 144 k-points) on 4 vCPUs (AMD EPYC).", "Our DFT code, r²SCAN single point, 2 runs (20 atoms, 72 k-points, spin-polarised, light settings): 38 to 43 s each on 16 vCPUs (AMD EPYC).", "Our DFT code, r²SCAN single point with band energies (20 atoms, 256 k-points, bands at 75 k-points, spin-polarised): 64 s on 16 vCPUs (AMD EPYC).", "Our DFT code, r²SCAN single point with density of states (20 atoms, 50 k-points, 400-point k-mesh for the density of states, spin-polarised): 25 s on 16 vCPUs (AMD EPYC).", "Our DFT code, r²SCAN+SOC single point with density of states (20 atoms, 50 k-points, 400-point k-mesh for the density of states): 1.8 min on 16 vCPUs (AMD EPYC).", "Together these used 3.1 vCPU-hours."]}}